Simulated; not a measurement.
{"formula": "Sn2Ge2O7", "space_group": "P-1", "property": "point defect", "of": {"defect": "O vacancy", "site": ["O", "2i", 0.1455, 0.2893, 0.9917]}, "method": {"name": "r²SCAN supercell at one k-point, searched from several starting structures in PBEsol, corrected for its size, and set against HSE06's band edges", "program": "VASP 6.6.1, with our DFT code for the band edges and the permittivity, and pydefect 0.10.1 for the correction", "known_error": "Seven anion vacancies' levels were 0.6 eV from measured ones on average; formation energies were 0.5 eV off for Schottky and Frenkel pairs, nearly all in halides, and a like calculation of neutral oxygen vacancies was 0.8 eV off."}, "notes": ["Charges from +2 to −2 were calculated, in a supercell of 88 atoms whose images lie 9.0 Å apart. There, at one mean-value k-point, away from Γ, VASP relaxed 17 defect structures with PBEsol, and then, with r²SCAN, the best at each charge that the defect held. A relaxation stops, often at its first step in the second functional, once it is predicted to gain under 4 meV more in the first or 8 meV in the second, and that gain is counted. One that runs out of steps may have up to 50 meV left. The size correction (after Kumagai and Oba) uses a static permittivity of 10 to 22 by axis. Of three sites it is on the one that is lowest at a charge of 0, by 0.68 and 1.22 eV in PBEsol. Its other charges were started only there, and on another site its levels may differ. Of the 14 sites that O has, only three were calculated.", "The remaining notes are on the crystal's structure and ground state.", "The gap in r²SCAN is typically 20 to 30% too narrow, by our tests."], "caution": "Some of these results are doubtful; see the notes after them.", "values": {"stable_charges": null, "transition_levels": null, "formation_energy_with_fermi_level_at_valence_band_top_eV": null, "formation_energy_with_fermi_level_in_mid_gap_eV": null}, "structure": {"cell": {"a": 6.834, "b": 6.854, "c": 13.157, "alpha": 80.64, "beta": 83.79, "gamma": 81.94}, "sites": [["Sn", "2i", 0.0761, 0.1871, 0.1388], ["Sn", "2i", 0.1417, 0.4125, 0.347], ["Sn", "2i", 0.3407, 0.259, 0.642], ["Sn", "2i", 0.4325, 0.7446, 0.1304], ["Ge", "2i", 0.064, 0.2904, 0.8728], ["Ge", "2i", 0.1432, 0.8919, 0.3693], ["Ge", "2i", 0.3527, 0.7721, 0.5761], ["Ge", "2i", 0.4402, 0.7947, 0.8014], ["O", "2i", 0.0534, 0.4753, 0.1817], ["O", "2i", 0.0439, 0.2541, 0.6334], ["O", "2i", 0.0781, 0.1284, 0.2992], ["O", "2i", 0.0977, 0.8812, 0.138], ["O", "2i", 0.1455, 0.2893, 0.9917], ["O", "2i", 0.1877, 0.9234, 0.4944], ["O", "2i", 0.2182, 0.7833, 0.8763], ["O", "2i", 0.2498, 0.5583, 0.6293], ["O", "2i", 0.2898, 0.23, 0.7979], ["O", "2i", 0.3661, 0.7669, 0.3153], ["O", "2i", 0.3899, 0.0903, 0.1443], ["O", "2i", 0.3807, 0.9309, 0.67], ["O", "2i", 0.4177, 0.2679, 0.4918], ["O", "2i", 0.4351, 0.4212, 0.2391]], "relaxed_in": "r²SCAN", "starting_structure": "a calculated one from the Materials Project"}, "ground_state": {"method": "r²SCAN", "program": "our DFT code", "energy_above_hull_meV_per_atom": 88, "magnetic_order": "none"}, "notes_on_the_results": {"notes": ["The band edges are HSE06's, by our DFT code, 3.1 eV apart. Aligned by the mean electrostatic potential, HSE06's valence-band top lies 0.42 eV below r²SCAN's, and its conduction-band bottom 0.28 eV above r²SCAN's, whose gap is 2.39 eV with the supercell's settings. These values leave out spin–orbit coupling, which hardly changes the ground state's gap. Unless it is said below, a deep level stays put while those edges move, so its depth changes by that edge's shift.", "The defect's levels aren't settled, since the perfect crystal itself gains by the distortion that the defect sets off.", "What follows is what came out all the same, and none of it is settled. Started from the distortion around one of the defect's states, the perfect supercell falls by 0.12 eV in PBEsol, and each state's energy may hold a gain of that kind. As the Fermi level rises through the gap, the defect's charge goes from +2 to 0, then −1, then −2. (+2/0) lies 0.80 eV above the valence-band top and 2.29 eV below the conduction-band bottom. It takes more than one electron at once (negative U), and there the charge +1 lies 0.15 eV higher. (0/−1) lies 2.21 eV above the valence-band top and 0.88 eV below the conduction-band bottom. (−1/−2) lies 2.34 eV above the valence-band top and 0.75 eV below the conduction-band bottom.", "At a charge of 0, its nearest Ge (at first 1.71 Å away) moves about 0.3 Å inwards, and its nearest Sn (at first 1.98 Å away) moves about 0.2 Å inwards. At a charge of −1, with one unpaired electron and 51% of the atoms' spin on one Sn and one Ge, its nearest Ge (at first 1.71 Å away) moves about 0.2 Å inwards, and its nearest Sn (at first 1.98 Å away) moves about 0.2 Å inwards, and one Ge and one O have formed a bond of 2.17 Å. At a charge of +2, its nearest Ge (at first 1.71 Å away) moves about 0.2 Å inwards, and its nearest Sn (at first 1.98 Å away) moves about 0.05 Å inwards, and 6 atoms have between them formed 3 Ge–O bonds of 2.03 to 2.19 Å. At a charge of −2, its nearest Ge (at first 1.71 Å away) moves about 0.15 Å inwards, and its nearest Sn (at first 1.98 Å away) moves about 0.25 Å inwards, and one Ge and one O have formed a bond of 2.12 Å.", "Formation energy, not settled: 0.46 eV with the Fermi level in mid-gap (−1.13 eV at the valence-band top and −1.17 eV at the conduction-band bottom), under the conditions of growth that favour the defect most, with a chemical potential, counted from the element at 0 K, of −2.73 eV for O, in equilibrium with elemental Ge and solid GeO₂ from the Materials Project. Where the energy is below zero, the defect would form until it had moved the Fermi level. These energies put the crystal 88 meV per atom above its competing phases of other formulas, so it is taken as level with them, which narrows the chemical potentials' range or fixes them.", "At a charge of +2 the defect can capture an electron from the conduction-band bottom, which frees 2.14 eV. Its luminescence isn't settled, since its levels aren't, so these numbers are only for information. The atoms then move, by 4.7 amu^½ Å in mass-weighted distance, and give 0.85 eV to phonons, so the emission peaks at 1.29 eV. Of that relaxation, 0.17 eV is the correction for the cell's size, mostly for the ions' polarisation beyond it. The motion and its forces are only those within the cell. By the forces that set off that motion, the phonons' mean energy is 44 meV, and so the Huang–Rhys factor is 19. That makes the band 0.46 eV wide at half its height in the cold, and 0.55 eV at 300 K. The two states' parabolas cross 0.49 eV up, which is the classical barrier to capture without light. Any error in HSE06's gap passes into these energies. This capture is at the level (+2/+1), 0.95 eV above the valence-band top and 2.14 eV below the conduction-band bottom. That isn't among the levels above, since the state at a charge of +1 misses being stable by 0.15 eV where it comes nearest. In that state, with one unpaired electron and 45% of the atoms' spin on one Sn, its nearest Ge (at first 1.71 Å away) moves about 0.25 Å inwards, and its nearest Sn (at first 1.98 Å away) moves about 0.1 Å inwards, and one Ge and one O have formed a bond of 2.14 Å."]}, "run_times": {"this_property": ["Our DFT code, r²SCAN single point (44 atoms, 18 k-points): 19 s on 4 vCPUs (AMD EPYC 9R45).", "Our DFT code, HSE06 single point with band energies (44 atoms, 18 k-points, bands at 1 k-point): 3.4 min on 32 vCPUs (AMD EPYC).", "Our DFT code, r²SCAN single point with band energies (44 atoms, 50 k-points, bands at 4 k-points): 3 s on one H100 GPU.", "Our DFT code, r²SCAN DFPT Γ-point phonons, permittivity and Born charges with their ground state (44 atoms, 24 k-points, further k-points of its own for the field's response): 10 s on one H100 GPU.", "pydefect, finite-size charge corrections, 18 runs: 2 to 4 s each on 4 vCPUs, summing to 53 s.", "Its runs, timed or not, include those on the perfect crystal, and any on an element, but not those behind its hull of competing phases."]}}